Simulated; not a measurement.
{"formula": "TlYZnSe3", "space_group": "Cmcm", "property": "Bader charges", "method": {"name": "r²SCAN+rVV10, with Bader's analysis of the density", "program": "our DFT code", "known_error": "In our tests on over 100 crystals, our DFT code's and VASP's mean charges of an element differed by 0.01 e in the median, and by about 0.3 e at most, in perchlorates, where our DFT code's match a calculation with all the electrons."}, "notes": ["A Bader charge is not an oxidation state: in a salt it's usually smaller, and in an alloy it also counts how the atoms share the space.", "Our own script averages the atoms' charges, and gives any maximum of the density on a bond between two like atoms of a non-metal or metalloid to those atoms.", "The values leave out spin–orbit coupling.", "The remaining notes are on the crystal's structure and ground state.", "The gap in r²SCAN+rVV10 is typically 20 to 30% too narrow, by our tests.", "With spin–orbit coupling a gap in r²SCAN+rVV10 is usually too narrow, so it needn't be nearer the real one than the gap without."], "values": {"mean_charges_e": {"Tl": 0.63, "Y": 1.95, "Zn": 0.7, "Se": -1.1}, "mean_basin_volumes_Å3": {"Tl": 30.1, "Y": 14.9, "Zn": 13.8, "Se": 33.4}}, "structure": {"cell": {"a": 4.083, "b": 14.371, "c": 10.844}, "sites": [["Tl", "4c", 0, 0.2516, 0.25], ["Y", "4a", 0, 0, 0], ["Zn", "4c", 0, 0.5397, 0.25], ["Se", "4c", 0, 0.9349, 0.25], ["Se", "8f", 0, 0.3687, 0.5618]], "relaxed_in": "r²SCAN+rVV10", "starting_structure": "a calculated one from the Alexandria database"}, "ground_state": {"method": "r²SCAN+rVV10", "program": "our DFT code", "energy_above_hull_meV_per_atom": 31, "magnetic_order": "none"}, "run_times": {"this_property": ["Our DFT code, r²SCAN+rVV10 single point with Bader charges (12 atoms, 144 k-points): 47 s on 4 vCPUs (Intel Xeon)."]}}